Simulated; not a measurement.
{"formula": "C12H18S6", "space_group": "R-3", "property": "orbital make-up of the electronic states", "method": {"name": "r²SCAN+rVV10, with Löwdin's projections of the states", "program": "our DFT code", "known_error": "In our tests on 61 crystals, our DFT code and VASP agreed within 0.05 eV on a centre and 1 point on a share nine times in ten, but another choice of orbitals often changes a share by 10 to 60% of itself, and typically moves a centre by 0.1 eV, or by 0.3 for an early metal's d and 0.7 for a metal's p."}, "notes": ["Our DFT code projects the states on free atoms' orbitals, made orthogonal by Löwdin's method, and our own script averages over energy, so counts and shares are approximate.", "A shell's centre is the mean energy of the middle 80% of its filled states, over all its element's atoms, and its marks are the means around their 10% and 90% points. Its count includes its share of the bonds, so a formally empty shell has one too.", "Energies are from the valence-band top, and states are counted down to −12 eV, or −17 for C 2p and S 3p. A shell may have gaps between its marks, so its centre is a mean and needn't be a level. Weight in a distant band can pull a mark far out, and the centre too.", "The shares of the highest filled and the lowest empty state are means over any states that are degenerate with them. Those within 0.3 eV can differ, since a flatter band nearby can outweigh that state.", "The rest of the states lies in shells that aren't named, such as most elements' outer s, or in no orbital, as between the atoms.", "The remaining notes are on the crystal's structure and ground state.", "In a crystal of molecules, the gap in r²SCAN+rVV10 was typically 35 to 45% narrower than by G₀W₀ in our tests."], "structure": {"cell": {"a": 15.929, "c": 5.1}, "sites": [["C", "18f", 0.0186, 0.0959, 0.0006], ["C", "18f", 0.0391, 0.1986, 0.9975], ["H", "18f", 0.0152, 0.7923, 0.8966], ["H", "18f", 0.0983, 0.2176, 0.555], ["H", "18f", 0.0844, 0.5271, 0.749], ["S", "18f", 0.0353, 0.2411, 0.6651]], "relaxed_in": "r²SCAN+rVV10", "starting_structure": "a measured one from the Crystallography Open Database"}, "values": {"filled_shells": {"C 2p": {"electrons_per_atom": 3.1, "centre_eV": null, "lower_mark_eV": null, "upper_mark_eV": -1.6}, "H 1s": {"electrons_per_atom": 0.7, "centre_eV": -5.74, "lower_mark_eV": -10.7, "upper_mark_eV": -2.8}, "S 3p": {"electrons_per_atom": 4.3, "centre_eV": -2.54, "lower_mark_eV": -6.4, "upper_mark_eV": -0.2}}, "shares_within_0.3_eV_of_the_valence_band_top_percent": {"S 3p": 68, "C 2p": 28, "H 1s": 2, "the rest": 2}, "shares_within_0.3_eV_of_the_conduction_band_bottom_percent": {"C 2p": 63, "S 3p": 23, "H 1s": 4, "the rest": 10}, "shares_of_the_highest_filled_state_percent": {"S 3p": 58, "C 2p": 39, "H 1s": 2, "the rest": 2}, "shares_of_the_lowest_empty_state_percent": {"C 2p": 55, "S 3p": 29, "H 1s": 2, "the rest": 14}}, "ground_state": {"method": "r²SCAN+rVV10", "program": "our DFT code", "energy_above_hull_meV_per_atom": 102, "magnetic_order": "none"}, "notes_on_the_results": {"notes": ["Part of C 2p lies far down, among the s bands, which pull its lower mark down to −11.8 eV, and can pull its centre too, which comes out at −5.58 eV, so neither is given as a value."]}, "run_times": {"this_property": ["Our DFT code, r²SCAN+rVV10 single point with density of states (36 atoms, 6×6×6 k-mesh, 12×12×12 k-mesh for the density of states): 55 s on 16 vCPUs (AMD EPYC)."]}}